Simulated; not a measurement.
{"formula": "PtCuSn2", "space_group": "P-3m1", "property": "relaxed structure and formation energy", "method": {"name": "r²SCAN", "program": "our DFT code", "known_error": "On alloys and other crystals with few anions or none in our tests, it missed measured formation enthalpies by 0.05 eV per atom and volumes by 1.5% on average. Its competing phases and elements may have used any of our builds. Put on one zero, their energies agreed within 0.13 meV per atom in nine of ten, but about one magnetic run in fifty ended in another state."}, "notes": ["A learned potential took the relaxation's first steps, and DFT finished it. No distortion of lower symmetry was looked for, except any that an order of spins or orbitals brings, so the crystal may be unstable against one.", "The values with spin–orbit coupling rest on a further run, with no atom moved. All the others leave it out. In our tests on six compounds, our DFT code and VASP differed by 0.01 eV per atom on average in the coupling's effect on the formation energy.", "The hull is built from a list of measured and predicted phases of these elements, in the same method. Most of those were relaxed by a learned potential and then loosely by DFT, which in a few left the potential's cell as it was.", "In our tests the cohesive energies of 22 transition metals missed by 0.4 eV per atom on average, and a compound carries its elements' errors in proportion.", "The states at the Fermi level are averaged over about 0.1 eV.", "The formation energy is relative to fcc Pt, fcc Cu and grey Sn.", "Our list of phases has no other structure of this formula, so none was compared.", "r²SCAN puts grey tin, the reference for Sn, about 0.1 eV per atom too far below white tin, the metal (against the real difference in Mehl et al., arXiv:2010.07168). So a metal's formation energy can be about 0.1 eV too high for each Sn atom, as our fit to measured intermetallics also finds, with a wide scatter. That changes its energy above the hull only where elemental Sn is a competing phase."], "structure": {"cell": {"a": 4.139, "c": 5.259}, "sites": [["Pt", "1a", 0, 0, 0], ["Cu", "1b", 0, 0, 0.5], ["Sn", "2d", "1/3", "2/3", 0.2517]], "relaxed_in": "r²SCAN", "before_relaxation": {"source": "a calculated one from the Open Quantum Materials Database", "space_group": "P-3m1", "cell": {"a": 4.184, "c": 5.301}, "sites": [["Pt", "1a", 0, 0, 0], ["Cu", "1b", 0, 0, 0.5], ["Sn", "2d", "1/3", "2/3", 0.2508]]}}, "values": {"formation_energy_eV_per_atom": -0.322, "energy_above_hull_meV_per_atom": 7, "cohesive_energy_eV_per_atom": 4.35, "band_gap_eV": 0.0, "states_at_fermi_level_per_eV_per_atom": 0.34, "unenhanced_sommerfeld_coefficient_mJ_per_K2_per_mol_of_atoms": 0.79, "density_g_per_cm3": 10.56, "volume_Å3_per_atom": 19.51, "magnetic_order": "none", "formation_energy_with_spin_orbit_eV_per_atom": -0.305, "band_gap_with_spin_orbit_eV": 0.0, "states_at_fermi_level_with_spin_orbit_per_eV_per_atom": 0.34, "dimensions_of_bonding": 3, "is_polar": false, "nearest_neighbours_Å": {"Pt–Cu": 2.63, "Cu–Sn": 2.72}, "neighbours": {"Pt": "2 Cu at 2.63 Å and 6 Sn at 2.73 Å", "Cu": "2 Pt at 2.63 Å and 6 Sn at 2.72 Å", "Sn": "3 Cu at 2.72 Å and 3 Pt at 2.73 Å"}, "shortest_distances_of_other_pairs_Å": {"Sn–Sn": 3.54}, "lowest_mixture_of_other_formulas": [{"formula": "PtSn2", "space_group": "Fm-3m", "share_of_atoms": 0.75, "formation_energy_eV_per_atom": -0.438, "structure_is_from": "the Materials Project"}, {"formula": "Cu", "share_of_atoms": 0.25}], "energy_above_that_mixture_meV_per_atom": 7}, "notes_on_the_results": {"notes": ["The relaxed crystal is itself among the listed phases, one from OQMD.", "No lower state came from starting with parallel or opposed spins."]}, "run_times": {"relaxation_and_ground_state": ["The learned potential PET-MAD, first guess at the structure, which DFT may not use (4 atoms): 14 s on 4 vCPUs (AMD EPYC).", "Our DFT code, r²SCAN single point, 8 runs: from 9 s (4 atoms, 144 k-points, spin-polarised) to 20 s (8 atoms, 243 k-points, spin-polarised, light settings) on 4 vCPUs (Intel Xeon), summing to 99 s.", "Our DFT code, r²SCAN single point, 2 runs (8 atoms, 288 k-points, spin-polarised, light settings): 18 s each on 16 vCPUs (Intel Xeon).", "Our DFT code, r²SCAN relaxation (4 atoms, 525 k-points, 5 steps): 15 s on 4 vCPUs (Intel Xeon).", "Our DFT code, r²SCAN relaxation (4 atoms, 3,328 k-points, 5 steps): 15 s on 16 vCPUs (Intel Xeon).", "Our DFT code, r²SCAN single point with band energies (4 atoms, 800 k-points, bands at 330 k-points): 21 s on 4 vCPUs (Intel Xeon).", "Our DFT code, r²SCAN single point with density of states (4 atoms, 2,112 k-points): 26 s on 4 vCPUs (Intel Xeon).", "Our DFT code, r²SCAN+SOC single point with density of states (4 atoms, 2,112 k-points): 15 s on 16 vCPUs (AMD EPYC).", "Together these used 29 vCPU-minutes."]}}